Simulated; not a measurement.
{"material": "amorphous InGaZnO₄", "defect": "Ru in place of In", "method": "These results are calculated by density functional theory, in the hybrid HSE06 unless a key names another functional. The film is modelled by 6 periodic cells, with no surface, which were chosen from 8 for a low energy and a wide gap. First the learned potential PET-MAD-S 1.6 quenched them from the melt at about 60 K/ps, with springs to keep hot anions from pairing. r²SCAN then aged each by keeping whichever of over 100 local disturbances lowered it, and r²SCAN+rVV10 relaxed it to zero stress. Plain r²SCAN then relaxed its atoms once more. Each site is a random In atom of a cell. The film only relaxes about the defect, and isn't melted or annealed with it, so an impurity that was there during growth may be bonded otherwise. Our plane-wave PAW DFT code relaxed each charge at fixed volume and spin, first in r²SCAN (500 eV) from distorted starts and from the neighbouring charges' structures, and then in HSE06 (450 eV) from the best of those, at the k-point (¼, ¼, ¼), with Γ too for the band edges. Spin–orbit coupling and zero-point motion are left out. Charged cells have Kumagai and Oba's correction, and vertical levels that of Gake et al., both in our own code, with the film's dielectric constants from perturbation theory in r²SCAN, at Γ in one to three of its cells.", "known_error": "In our tests, mostly on vacancies, H and main-group guests in oxides and nitrides, a site's thermodynamic level in HSE06 moved by 0.05 eV in VASP at the same structures (root mean square), by 0.2 in a cell four times as large, and by 0.2 with 60% more starts, which moved a mean of six sites by 0.1. Most hardly moved, and a few by 1 eV or more. Those starts moved HSE06's vertical levels by 0.4 eV, and formation energies in both HSE06 and r²SCAN by 0.2, apart from two sites in Si₃N₄. Where we compared them, HSE06's gaps of such cells lay from about 1.5 eV under measured ones (SiO₂ and AlN) to about 1 over (Nb₂O₅), so whether a level near an edge is in a real film's gap isn't settled.", "check_against_measurements": "In HSE06, eleven vertical levels in amorphous oxides were 0.9 eV from measured absorption, photoemission and detrapping energies (root mean square), which misses our bar of 0.6, though an absorption also has the attraction that these leave out. The error in a change was 1.2 eV, against 2.1 for predicting none. HSE06's thermodynamic levels in two silicate glasses failed against redox potentials in melts: under 80% of pairs were in order, and changes were worse than predicting none. A melt compensates each charge and these cells don't, and the errors follow the defect's charge, by about 1 eV for each unit.", "definitions": "A level is the Fermi level at which two relaxed charges are equal in energy, whatever barrier lies between them. A vertical level keeps the atoms of its first charge, and has no attraction between electron and hole. Each method's edges are its own highest filled and lowest empty levels of the same cell with nothing added. They can be tail states, and they and the film's own traps can lie on the miscoordinated atoms that a fast quench leaves. U is the level at which a charge gains an electron less that at which it loses one. It is given only at sites where every carrier is on or beside the defect, and the spin on the Ru changes in both steps with no bond between anions made or broken, so its mean needn't be the difference of the mean levels. A carrier counts as spread if under about half of it lies in a sphere of 15 atoms' volume. So small a cell can't hold a shallow, hydrogen-like state. A state with no unpaired electron is spin-restricted. Each method has its own state of each charge, which is the lowest that it found, except that one with a spread carrier has to be 0.7 eV lower to count, and one with a carrier trapped elsewhere 0.5 eV. Charges that weren't tried can be lower, as the film itself can trap further carriers. A bond is any contact within 0.45 Å of the covalent radii's sum that no third atom bridges at over 80°. Formation energies have the Fermi level at the method's own valence edge, and exchange atoms with hcp Ru and tetragonal In. They leave out what the glass itself gained, where undoing the defect shows a gain. If the Ru held all the change, its formal valence would be the charge plus 3. An atom's spin or share is that in its Voronoi cell.", "charges_tried": ["+3", "+2", "+1", "0", "−1"], "site": "6 of 6", "place_angstrom": [1.81, 6.89, 6.87], "bonds_of_the_In_that_was_there_in_r2scan": "O at 2.04, O at 2.10, O at 2.10, O at 2.11, O at 2.25 Å", "the_host_cells_atoms_by_number_of_bonds_in_r2scan": {"Ga": {"4": 10, "5": 4, "6": 1}, "In": {"5": 8, "6": 7}, "O": {"3": 29, "4": 31}, "Zn": {"3": 1, "4": 10, "5": 4}}, "structure_before_relaxing_made_from_the_r2scan_host": {"lattice_angstrom": [[10.852, 0.009, 0.116], [0.005, 11.096, 0.023], [0.115, 0.02, 10.898]], "positions_angstrom": {"Ga1": [1.98, 8.16, 0.97], "Ga2": [5.51, 4.21, 3.62], "Ga3": [10.78, 1.68, 2.45], "Ga4": [3.16, 4.22, 8.77], "Ga5": [2.85, 0.72, 4.8], "Ga6": [7.01, 8.14, 6.9], "Ga7": [9.15, 3.21, 10.74], "Ga8": [-0.01, 5.17, 2.72], "Ga9": [3.76, 7.09, 9.47], "Ga10": [5.55, 5.18, 7.57], "Ga11": [4.86, 7.73, 2.02], "Ga12": [4.9, 6.99, 5.09], "Ga13": [1.64, 10.48, 9.37], "Ga14": [3.97, 1.52, 7.95], "Ga15": [0.06, 2.41, 5.04], "In16": [0.74, 5.44, 10.12], "In17": [9.33, 0.13, 10.84], "In18": [3.83, 9.48, 6.91], "In19": [6.89, 8.58, 10.39], "In20": [9.7, 8.4, 8.48], "In21": [9.42, 7.43, 0.89], "In22": [0.25, 2.29, 8.01], "In23": [10.63, 9.72, 3.07], "In24": [7.03, 9.74, 2.78], "In25": [8.84, 0.07, 5.67], "In26": [7.78, 1.88, 2.81], "In27": [2.65, 11.22, 1.82], "In28": [6.36, 1.34, 10.68], "In29": [6.59, 5.05, 0.94], "O30": [7.24, 0.03, 4.24], "O31": [2.4, 2.44, 8.46], "O32": [6.36, 2.83, 1.26], "O33": [9.89, 6.07, 4.13], "O34": [5.69, 9.21, 1.35], "O35": [6.45, 10.56, 9.72], "O36": [4.61, 5.48, 9.2], "O37": [4.25, 0.77, 0.54], "O38": [7.52, 0.29, 1.38], "O39": [4.84, 8.38, 10.06], "O40": [3.23, 7.75, 5.34], "O41": [2.32, 6.85, 10.66], "O42": [8.4, 1.73, 9.76], "O43": [2.53, 4.11, 10.57], "O44": [-0.14, 0.96, 6.41], "O45": [4.26, 1.05, 6.19], "O46": [8.71, 8.5, 2.8], "O47": [10.74, 3.49, 9.83], "O48": [7.59, 7.55, 8.59], "O49": [2.96, 8.03, 8.11], "O50": [9.97, 6.67, 9.68], "O51": [7.92, 4.44, 10.33], "O52": [2.38, 10.36, 5.8], "O53": [7.41, 1.24, 6.77], "O54": [4.79, 6.08, 1.21], "O55": [9.07, 9.21, 10.45], "O56": [1.63, 5.49, 5.31], "O57": [1.62, 2.02, 1.53], "O58": [10.26, 9.62, 5.09], "O59": [10.41, 0.04, 1.59], "O60": [4.02, 0.57, 3.37], "O61": [1.85, 5.41, 2.53], "O62": [0.33, 8.14, 1.71], "O63": [2.05, 2.44, 4.96], "O64": [2.31, 9.88, 11.06], "O65": [9.35, 2.55, 1.52], "O66": [4.03, 3.65, 2.54], "O67": [5.84, 9.59, 6.77], "O68": [3.09, 8.12, 2.42], "O69": [3.36, 10.88, 8.65], "O70": [6.24, 2.58, 4.07], "O71": [5.53, 6.85, 6.8], "O72": [7.85, 7.39, 5.49], "O73": [10.42, 3.55, 6.54], "O74": [10.58, 7.14, 6.85], "O75": [5.79, 7.75, 3.66], "O76": [4.19, 3.95, 7.16], "O77": [1.3, 11.23, 3.43], "O78": [8.48, 9.68, 7.24], "O79": [10.24, 5.44, 1.14], "O80": [9.61, 1.44, 4.08], "O81": [7.25, 4.56, 7.67], "O82": [7.41, 6.98, 0.69], "O83": [0.5, 0.83, 9.68], "O84": [4.46, 5.23, 4.71], "O85": [0.61, 9.52, 8.22], "O86": [7.01, 5.08, 3.0], "O87": [1.76, 5.32, 8.25], "O88": [5.48, 2.07, 8.86], "O89": [0.21, 3.41, 3.37], "Zn90": [6.93, 10.81, 7.91], "Zn91": [4.45, 10.25, 10.31], "Zn92": [3.23, 5.01, 1.14], "Zn93": [7.74, 6.73, 3.68], "Zn94": [10.51, 5.32, 5.87], "Zn95": [1.59, 2.38, 10.54], "Zn96": [7.19, 2.69, 8.01], "Zn97": [9.67, 7.8, 5.23], "Zn98": [2.2, 3.36, 3.05], "Zn99": [2.99, 4.13, 5.66], "Zn100": [5.96, 1.13, 5.34], "Zn101": [0.63, 10.22, 6.4], "Zn102": [4.82, 1.91, 2.2], "Zn103": [8.26, 5.74, 8.96], "Zn104": [2.43, 6.71, 3.83], "Ru105": [1.81, 6.89, 6.87]}}, "gap_in_hse06_ev": 2.77, "gap_in_r2scan_ev": 1.54, "levels": [{"charges": "+3/+2", "above_valence_edge_in_hse06_ev": 1.07, "below_conduction_edge_in_hse06_ev": 1.7, "above_valence_edge_in_r2scan_ev": 0.21}, {"charges": "+2/+1", "above_valence_edge_in_hse06_ev": 1.56, "below_conduction_edge_in_hse06_ev": 1.21, "above_valence_edge_in_r2scan_ev": 1.03}, {"charges": "+1/0", "above_valence_edge_in_hse06_ev": 2.23, "below_conduction_edge_in_hse06_ev": 0.54, "above_valence_edge_in_r2scan_ev": 1.5}, {"charges": "0/−1", "above_valence_edge_in_hse06_ev": 4.03, "below_conduction_edge_in_hse06_ev": -1.26, "above_valence_edge_in_r2scan_ev": 3.04, "notes_on_hse06": ["Here it lies above the conduction edge, so charge −1 is at best metastable."]}], "vertical_levels": [{"from_charge": "+3", "to_charge": "+2", "above_valence_edge_in_hse06_ev": 2.2, "below_conduction_edge_in_hse06_ev": 0.57}, {"from_charge": "+2", "to_charge": "+3", "above_valence_edge_in_hse06_ev": -0.57, "below_conduction_edge_in_hse06_ev": 3.34, "notes_on_hse06": ["Here it lies within the valence band."]}, {"from_charge": "+2", "to_charge": "+1", "above_valence_edge_in_hse06_ev": 2.63, "below_conduction_edge_in_hse06_ev": 0.14}, {"from_charge": "+1", "to_charge": "+2", "above_valence_edge_in_hse06_ev": 0.58, "below_conduction_edge_in_hse06_ev": 2.19}, {"from_charge": "0", "to_charge": "+1", "above_valence_edge_in_hse06_ev": 1.22, "below_conduction_edge_in_hse06_ev": 1.55}, {"from_charge": "−1", "to_charge": "0", "above_valence_edge_in_hse06_ev": 2.77, "below_conduction_edge_in_hse06_ev": 0.0}], "u_by_charge_in_hse06_ev": {"+2": 0.49, "+1": 0.67, "0": 1.8}, "states_in_hse06": [{"charge": "+3", "unpaired_electrons": 2, "carriers": "on or beside the defect", "lowest_of_the_charges_tried_at_fermi_levels": "below 1.07 eV", "formation_energy_in_r2scan_ev": 0.17, "correction_included_in_hse06_ev": 1.02, "bonds_of_the_added_Ru": "O at 1.75, O at 1.75, O at 1.79, O at 1.90, O at 2.02 Å", "atoms_with_most_spin": [{"atom": "Ru105", "spin": 1.2}, {"atom": "O74", "spin": 0.26, "from_the_added_atom_angstrom": 1.7, "bonds": "Ru at 1.75, Zn at 2.22 Å"}, {"atom": "O56", "spin": 0.22, "from_the_added_atom_angstrom": 1.7, "bonds": "Ru at 1.75, Zn at 2.18, Zn at 2.31 Å"}, {"atom": "O87", "spin": 0.12, "from_the_added_atom_angstrom": 1.9, "bonds": "Ru at 1.90, Ga at 1.92, In at 2.12 Å"}], "other_minima": [{"uncorrected_energy_over_this_in_hse06_ev": 0.11, "unpaired_electrons": 0}, {"uncorrected_energy_over_this_in_hse06_ev": 0.94, "unpaired_electrons": 4, "carriers": "some trapped elsewhere in the film"}], "unpaired_electrons_tried_in_either_method": [0, 2, 4], "starts": {"HSE06": 5, "r²SCAN": 17}, "largest_force_ev_per_angstrom": 0.024, "relaxed_positions_of_atoms_that_moved_over_0.15_angstrom": {"Ga1": [1.76, 8.31, 0.89], "Ga3": [10.73, 1.89, 2.41], "Ga5": [2.99, 0.5, 4.8], "Ga9": [3.9, 6.93, 9.96], "Ga11": [4.62, 7.79, 2.07], "Ga12": [4.54, 6.73, 5.13], "Ga15": [0.15, 2.27, 5.08], "In18": [3.93, 9.21, 7.32], "In19": [6.79, 8.58, 10.26], "In20": [9.67, 8.53, 8.58], "In21": [9.26, 7.48, 0.94], "In23": [10.79, 9.94, 3.12], "In24": [6.97, 9.83, 2.63], "In29": [6.46, 5.08, 0.81], "O33": [10.63, 6.31, 4.24], "O34": [5.54, 9.17, 1.3], "O39": [4.71, 8.49, 9.57], "O40": [2.8, 7.4, 5.34], "O41": [2.17, 7.0, 10.6], "O45": [4.25, 1.4, 6.12], "O46": [8.44, 8.33, 2.87], "O49": [2.97, 7.4, 7.9], "O52": [2.67, 10.21, 5.99], "O54": [4.58, 6.33, 0.89], "O56": [1.99, 5.04, 5.8], "O59": [10.42, 0.18, 1.65], "O60": [4.21, 0.57, 3.38], "O62": [0.16, 8.29, 1.73], "O63": [2.07, 2.25, 4.86], "O65": [9.29, 2.71, 1.56], "O68": [2.86, 8.23, 2.37], "O72": [7.9, 7.22, 5.49], "O74": [11.08, 6.98, 6.88], "O75": [5.37, 7.59, 3.74], "O76": [4.22, 3.97, 7.37], "O77": [1.65, 10.94, 3.51], "O80": [9.78, 1.34, 4.06], "O82": [7.3, 7.0, 0.52], "O84": [4.62, 4.9, 4.94], "O86": [6.86, 5.21, 2.85], "O87": [1.65, 5.24, 8.32], "O88": [5.54, 1.96, 8.78], "Zn93": [7.24, 6.87, 3.69], "Zn94": [10.53, 5.15, 5.75], "Zn96": [7.07, 2.75, 7.76], "Zn97": [9.5, 7.85, 4.75], "Zn99": [3.45, 3.42, 5.73], "Zn101": [0.81, 10.12, 6.37], "Zn104": [1.93, 7.01, 3.66], "Ru105": [1.88, 6.43, 6.86]}}, {"charge": "+2", "unpaired_electrons": 3, "carriers": "on or beside the defect", "lowest_of_the_charges_tried_at_fermi_levels": "above 1.07 eV and below 1.56 eV", "formation_energy_in_r2scan_ev": 0.38, "correction_included_in_hse06_ev": 0.56, "bonds_of_the_added_Ru": "O at 1.82, O at 1.85, O at 1.90, O at 1.92, O at 1.99 Å", "atoms_with_most_spin": [{"atom": "Ru105", "spin": 1.96}, {"atom": "O56", "spin": 0.27, "from_the_added_atom_angstrom": 1.8, "bonds": "Ru at 1.85, Zn at 2.00, Zn at 2.07 Å"}, {"atom": "O74", "spin": 0.25, "from_the_added_atom_angstrom": 1.8, "bonds": "Ru at 1.82, Zn at 2.17, Zn at 2.19 Å"}, {"atom": "O87", "spin": 0.16, "from_the_added_atom_angstrom": 1.9, "bonds": "Ru at 1.90, Ga at 1.92, In at 2.18 Å"}], "other_minima": [{"uncorrected_energy_over_this_in_hse06_ev": 0.13, "unpaired_electrons": 1}], "unpaired_electrons_tried_in_either_method": [1, 3], "starts": {"HSE06": 3, "r²SCAN": 19}, "largest_force_ev_per_angstrom": 0.037, "relaxed_positions_of_atoms_that_moved_over_0.15_angstrom": {"Ga1": [1.89, 8.26, 0.88], "Ga5": [2.94, 0.55, 4.78], "Ga12": [4.73, 6.83, 5.09], "Ga15": [0.13, 2.27, 5.06], "In18": [3.9, 9.47, 7.16], "In20": [9.68, 8.5, 8.59], "O33": [10.12, 6.06, 4.17], "O39": [4.78, 8.5, 9.73], "O40": [2.93, 7.42, 5.25], "O41": [2.22, 6.97, 10.57], "O49": [2.94, 7.74, 7.85], "O52": [2.55, 10.18, 5.83], "O56": [1.71, 5.14, 5.57], "O63": [2.09, 2.29, 4.91], "O72": [7.95, 7.28, 5.56], "O74": [11.03, 7.0, 6.71], "O75": [5.59, 7.66, 3.72], "O77": [1.48, 11.05, 3.45], "O84": [4.58, 5.01, 4.88], "Zn93": [7.53, 6.84, 3.72], "Zn94": [10.49, 5.11, 5.79], "Zn99": [3.17, 3.78, 5.66], "Zn101": [0.76, 10.11, 6.38], "Zn104": [2.25, 6.91, 3.55], "Ru105": [1.94, 6.55, 6.73]}}, {"charge": "+1", "unpaired_electrons": 2, "carriers": "on or beside the defect", "lowest_of_the_charges_tried_at_fermi_levels": "above 1.56 eV and below 2.23 eV", "formation_energy_in_r2scan_ev": 1.41, "correction_included_in_hse06_ev": 0.15, "bonds_of_the_added_Ru": "O at 1.86, O at 1.92, O at 1.98, O at 1.98, O at 2.02 Å", "atoms_with_most_spin": [{"atom": "Ru105", "spin": 1.44}, {"atom": "O74", "spin": 0.2, "from_the_added_atom_angstrom": 1.9, "bonds": "Ru at 1.86, Zn at 2.08, Zn at 2.12 Å"}], "other_minima": [{"uncorrected_energy_over_this_in_hse06_ev": 0.01, "unpaired_electrons": 4}, {"uncorrected_energy_over_this_in_hse06_ev": 0.24, "unpaired_electrons": 2}], "unpaired_electrons_tried_in_either_method": [0, 2, 4], "starts": {"HSE06": 5, "r²SCAN": 16}, "largest_force_ev_per_angstrom": 0.036, "relaxed_positions_of_atoms_that_moved_over_0.15_angstrom": {"O39": [4.8, 8.45, 9.9], "O40": [3.09, 7.63, 5.35], "O49": [2.99, 7.87, 7.92], "O74": [10.92, 7.06, 6.77], "Ru105": [1.91, 6.8, 6.76]}}, {"charge": "0", "unpaired_electrons": 3, "carriers": "on or beside the defect", "lowest_of_the_charges_tried_at_fermi_levels": "above 2.23 eV", "formation_energy_in_r2scan_ev": 2.91, "bonds_of_the_added_Ru": "O at 1.91, O at 1.93, O at 2.02, O at 2.06, O at 2.46 Å", "atoms_with_most_spin": [{"atom": "Ru105", "spin": 2.37}, {"atom": "O56", "spin": 0.18, "from_the_added_atom_angstrom": 1.9, "bonds": "Ru at 1.91, Zn at 1.97, Zn at 2.06, Zn at 2.27 Å"}, {"atom": "O49", "spin": 0.16, "from_the_added_atom_angstrom": 1.9, "bonds": "Ga at 1.86, Ru at 1.93, In at 2.08 Å"}, {"atom": "O74", "spin": 0.1, "from_the_added_atom_angstrom": 2.5, "bonds": "Zn at 1.94, Zn at 1.96, In at 2.17, Ru at 2.46 Å"}], "other_minima": [{"uncorrected_energy_over_this_in_hse06_ev": 0.33, "unpaired_electrons": 1}], "unpaired_electrons_tried_in_either_method": [1, 3, 5], "starts": {"HSE06": 2, "r²SCAN": 15}, "largest_force_ev_per_angstrom": 0.038, "relaxed_positions_of_atoms_that_moved_over_0.15_angstrom": {"O49": [2.97, 7.95, 7.95], "O84": [4.6, 5.11, 4.84], "Zn94": [10.56, 5.34, 6.04], "Zn104": [2.36, 6.82, 3.71], "Ru105": [2.16, 6.69, 6.73]}}, {"charge": "−1", "unpaired_electrons": 0, "carriers": "on or beside the defect", "formation_energy_in_r2scan_ev": 5.94, "correction_included_in_hse06_ev": 0.12, "bonds_of_the_added_Ru": "O at 2.04, O at 2.06, O at 2.09, O at 2.10, O at 2.14 Å", "other_minima": [{"uncorrected_energy_over_this_in_hse06_ev": -0.47, "unpaired_electrons": 2, "carriers": "some away from the defect"}, {"uncorrected_energy_over_this_in_hse06_ev": -0.47, "unpaired_electrons": 4, "carriers": "some away from the defect"}], "unpaired_electrons_tried_in_either_method": [0, 2, 4], "starts": {"HSE06": 3, "r²SCAN": 11}, "largest_force_ev_per_angstrom": 0.042, "relaxed_positions_of_atoms_that_moved_over_0.15_angstrom": {"Ga4": [3.04, 4.33, 8.69], "Ga9": [3.64, 7.19, 9.38], "O36": [4.49, 5.57, 9.13], "O49": [2.78, 8.16, 8.11], "O74": [10.69, 7.05, 6.97], "O85": [0.49, 9.67, 8.25], "O87": [1.65, 5.44, 8.18], "Zn94": [10.64, 5.31, 6.03], "Zn97": [9.8, 7.72, 5.35], "Ru105": [1.97, 6.89, 6.7]}}]}